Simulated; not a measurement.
{"formula": "YScGe2O7", "space_group": "C2", "property": "second-order optical susceptibility", "method": {"name": "r²SCAN perturbation theory to third order, for the electrons at low frequency with the ions held", "program": "The DFT code, with our own scripts for the figures over directions", "known_error": "In our tests on 17 crystals with gaps over 1.5 eV in r²SCAN, a main entry was typically 15% from the one measured with infrared light and at worst 3 times it, in NaNO₂, and small entries were far rougher."}, "notes": ["The response has local fields but no excitons, and keeps r²SCAN's own gap, which is about 4.8 eV on its k-mesh, though a mesh can miss the band edges.", "d is half of χ⁽²⁾, in Voigt's notation with x along a, y along b and z normal to both. Symmetry, and Kleinman's at low frequency, gives the entries that aren't listed, and all change sign in the inverted crystal.", "A powder's d is Kurtz and Perry's root mean square over orientations, which ignores phase matching. The largest d is a size, without its sign.", "Miller's ratio is the powder's d over the cube of the mean linear susceptibility.", "The remaining notes are on the crystal's structure and ground state.", "The gap in r²SCAN is typically 20 to 30% too narrow, by our tests."], "values": {"powder_d_pm_per_V": 0.81, "largest_d_with_pump_and_harmonic_polarised_alike_pm_per_V": 1.42, "light_polarised_for_that_d": "at θ = 74° from z and φ = 40° from x", "d_pm_per_V": {"d16": -0.94, "d14": -0.55, "d22": -0.42, "d23": 0.28}, "refractive_indices_for_light_polarised": {"at θ = 15° from z and φ = 180° from x": 1.839, "along b": 1.862, "at θ = 75° from z and φ = 0° from x": 1.885}, "miller_ratio_pm_per_V": 0.054}, "structure": {"cell": {"a": 6.824, "b": 8.824, "c": 4.885, "beta": 101.49}, "sites": [["Y", "2a", 0, 0, 0], ["Sc", "2a", 0, 0.6088, 0], ["Ge", "4c", 0.2279, 0.292, 0.4137], ["O", "2b", 0, 0.2335, 0.5], ["O", "4c", 0.1023, 0.7995, 0.2692], ["O", "4c", 0.214, 0.4584, 0.2174], ["O", "4c", 0.2384, 0.6359, 0.7938]], "relaxed_in": "r²SCAN", "starting_structure": "a calculated one from the Alexandria database"}, "ground_state": {"method": "r²SCAN", "program": "dft", "energy_above_hull_meV_per_atom": 7, "magnetic_order": "none"}, "run_times": {"this_property": ["r²SCAN DFPT Raman tensors and χ⁽²⁾ with their ground state (11 atoms, 36 k-points, 80-point k-mesh for the density and further k-points of its own for the field's response): 25 s on 16 vCPUs (AMD EPYC)."]}}